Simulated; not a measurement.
{"formula": "BaSr3Co4O12", "space_group": "P1", "property": "phonon spectrum", "method": {"name": "harmonic phonons by finite displacements in r²SCAN+U", "program": "The DFT code for the forces and phonopy 4.13 for the interpolation, with our own scripts for the force constants and sums", "known_error": "In our tests of r²SCAN on magnetic insulators, mostly with a U, the highest optical frequency at Γ, without any longitudinal shift, was typically 1% from the measured one and at worst 35% (17 crystals), and the entropy, which lacks the spins' part, up to 22% too low (4)."}, "notes": ["The force constants are from frozen waves at 8 distinct wavevectors, on a superlattice that is at least 9 Å across.", "The LO–TO splitting is from Born charges and ε∞ found by perturbation theory with PBEsol+U, on the crystal as relaxed in PBEsol+U, with a U of 3.32 eV on Co, so the longitudinal modes and the highest frequency are less sure than the rest.", "The sums over the modes are given whether or not the crystal survives to each temperature, and leave out anharmonicity, thermal expansion and the spins' part.", "The forces are those of its calculated ferrimagnetic order at 0 K.", "An instability between the calculated wavevectors could be missed, as could a weak one to a uniform strain.", "The Debye temperature is that of a Debye spectrum with the same mean frequency, and can lie far from the usual one, which rests on the sound waves.", "The dispersion's lines are in the reciprocal axes of the conventional cell, and run from Γ up to the wave that doubles the primitive cell. A point with * is interpolated, which is least sure for the lowest branches, and can make a real mode imaginary. At ζ = 0 the longitudinal modes have their shift for that direction. On a superlattice under 10 Å across, a low mode with * can be off by half or more, as one was in our test of HfVGe. Here the interpolation may well make the lowest modes too soft.", "Wavevectors q are in the reciprocal axes of the conventional cell.", "The remaining notes are on the crystal's structure and ground state.", "In our tests on oxides, the gap in r²SCAN with a U missed measured ones by 0.5 eV on average, and was about as often too wide as too narrow.", "r²SCAN+U can choose the wrong magnetic order, or give one to a crystal that really has none.", "With a U, an order of the d orbitals can distort a crystal far more than it really does."], "caution": "Some of these results are doubtful; see the notes after them.", "structure": {"cell": {"a": 4.857, "b": 5.493, "c": 9.394, "alpha": 90.08, "beta": 90.68, "gamma": 90.03}, "sites": [["Ba", "1a", 0, 0, 0], ["Sr", "1a", 0.012, 0.5001, 0.5017], ["Sr", "1a", 0.5037, 0.4985, 0.1692], ["Sr", "1a", 0.5166, 0.9992, 0.6674], ["Co", "1a", 0.1762, 0.4996, 0.8305], ["Co", "1a", 0.3529, 0.9995, 0.3407], ["Co", "1a", 0.6762, 0.4997, 0.8301], ["Co", "1a", 0.8533, 0.9998, 0.3405], ["O", "1a", 0.095, 0.2271, 0.2662], ["O", "1a", 0.1063, 0.772, 0.2662], ["O", "1a", 0.119, 0, 0.4923], ["O", "1a", 0.4082, 0.4998, 0.6797], ["O", "1a", 0.4323, 0.7233, 0.9081], ["O", "1a", 0.4355, 0.2757, 0.9077], ["O", "1a", 0.5893, 0.0002, 0.1886], ["O", "1a", 0.6078, 0.2251, 0.4153], ["O", "1a", 0.6177, 0.7742, 0.415], ["O", "1a", 0.9141, 0.7223, 0.7521], ["O", "1a", 0.9174, 0.277, 0.7519], ["O", "1a", 0.9365, 0.4999, 0.9828]], "relaxed_in": "r²SCAN+U (U = 2.3 eV on Co)", "starting_structure": "a calculated one from the Materials Project"}, "values": {"has_imaginary_modes": false, "highest_frequency_cm-1": 684, "optical_frequencies_at_gamma_cm-1": [67, 75, 82, 90, 96, 98, 101, 107, 114, 121, 130, 144, 146, 150, 154, 165, 167, 183, 199, 229, 255, 302, 304, 308, 309, 329, 341, 350, 368, 413, 417, 423, 427, 436, 444, 452, 455, 460, 465, 484, 492, 497, 501, 506, 513, 535, 546, 560, 576, 589, 596, 611, 636, 662, 666, 672, 683], "frequencies_at_zone_boundary_cm-1": {"q = (0, 0, 1/2)": [37, 46, 47, 51, 78, 88, 91, 97, 99, 105, 108, 116, 118, 122, 131, 139, 145, 148, 167, 198, 207, 223, 234, 251, 302, 306, 308, 309, 329, 341, 355, 362, 413, 420, 422, 426, 436, 444, 452, 455, 459, 465, 485, 491, 500, 502, 503, 512, 539, 544, 564, 569, 590, 596, 648, 654, 666, 669, 680, 684], "q = (0, 1/2, 0)": [50, 56, 68, 74, 81, 84, 92, 98, 106, 109, 117, 124, 136, 138, 145, 148, 156, 162, 169, 192, 199, 212, 248, 263, 304, 306, 313, 318, 345, 353, 357, 362, 409, 414, 422, 432, 435, 445, 454, 460, 461, 464, 484, 488, 497, 499, 521, 525, 533, 536, 559, 563, 622, 629, 636, 643, 654, 661, 666, 668], "q = (0, 1/2, 1/2)": [55, 57, 69, 72, 76, 82, 87, 90, 107, 108, 117, 121, 134, 142, 159, 160, 161, 164, 175, 177, 187, 212, 248, 262, 304, 306, 313, 318, 342, 349, 363, 368, 407, 413, 424, 432, 436, 446, 451, 459, 461, 464, 484, 488, 497, 499, 514, 530, 541, 544, 559, 573, 600, 612, 630, 634, 661, 665, 669, 678], "q = (1/2, 0, 1/2)": [62, 74, 79, 87, 92, 98, 101, 105, 118, 124, 134, 141, 144, 149, 155, 169, 171, 177, 182, 183, 190, 193, 221, 247, 319, 322, 324, 325, 335, 366, 378, 382, 404, 408, 416, 420, 423, 428, 435, 441, 450, 466, 471, 485, 531, 535, 547, 549, 558, 564, 577, 585, 612, 613, 619, 619, 634, 646, 654, 660], "q = (1/2, 0, 0)": [63, 70, 89, 91, 95, 96, 105, 106, 106, 120, 132, 140, 146, 148, 154, 159, 171, 175, 181, 186, 193, 201, 219, 251, 318, 320, 325, 326, 335, 365, 378, 382, 404, 407, 413, 419, 424, 428, 429, 447, 451, 467, 470, 486, 531, 535, 546, 552, 557, 572, 572, 589, 606, 615, 617, 618, 626, 628, 665, 673], "q = (1/2, 1/2, 1/2)": [64, 67, 77, 81, 104, 105, 113, 116, 128, 129, 138, 139, 150, 155, 164, 168, 179, 182, 183, 193, 209, 214, 239, 262, 317, 317, 319, 320, 345, 370, 382, 386, 407, 413, 418, 422, 428, 436, 443, 446, 459, 466, 470, 480, 545, 552, 555, 568, 570, 576, 580, 586, 602, 606, 612, 614, 620, 621, 626, 630], "q = (1/2, 1/2, 0)": [64, 66, 79, 81, 106, 107, 116, 119, 125, 125, 134, 134, 152, 163, 166, 170, 175, 179, 183, 192, 210, 213, 240, 262, 317, 317, 319, 320, 345, 370, 383, 384, 407, 414, 420, 426, 429, 432, 441, 448, 459, 466, 469, 479, 547, 549, 559, 567, 572, 573, 578, 582, 603, 606, 612, 614, 621, 621, 627, 631]}, "dispersion_cm-1": {"(ζ, 0, 0)": {"ζ = 0": [0, 0, 0, 72, 76, 82, 90, 98, 101, 107, 114, 114, 122, 130, 143, 146, 150, 154, 165, 167, 184, 199, 229, 255, 302, 304, 308, 309, 329, 341, 350, 368, 415, 421, 423, 429, 436, 444, 452, 455, 460, 467, 492, 497, 501, 506, 512, 535, 546, 559, 576, 588, 596, 597, 628, 638, 662, 669, 672, 683], "ζ = 1/4*": [28, 40, 66, 76, 80, 84, 102, 105, 119, 122, 131, 136, 142, 149, 151, 154, 166, 175, 187, 197, 202, 212, 239, 246, 249, 256, 276, 281, 375, 378, 382, 397, 417, 422, 424, 430, 434, 436, 438, 444, 452, 463, 467, 478, 511, 519, 535, 547, 565, 573, 580, 584, 588, 594, 629, 632, 649, 653, 667, 671], "ζ = 1/2": [63, 70, 89, 91, 95, 96, 105, 106, 106, 120, 132, 140, 146, 148, 154, 159, 171, 175, 181, 186, 193, 201, 219, 251, 318, 320, 325, 326, 335, 365, 378, 382, 404, 407, 413, 419, 424, 428, 429, 447, 451, 467, 470, 486, 531, 535, 546, 552, 557, 572, 572, 589, 606, 615, 617, 618, 626, 628, 665, 673]}, "(0, ζ, 0)": {"ζ = 0": [0, 0, 0, 67, 75, 82, 90, 96, 98, 101, 107, 114, 121, 137, 145, 148, 154, 157, 165, 183, 196, 221, 230, 255, 302, 304, 308, 309, 329, 342, 350, 368, 413, 417, 425, 427, 435, 444, 452, 455, 460, 465, 484, 492, 497, 501, 506, 513, 535, 546, 560, 576, 596, 608, 635, 656, 662, 666, 672, 683], "ζ = 1/4*": [28, 43, 64, 69, 79, 87, 91, 94, 104, 109, 115, 116, 129, 133, 141, 149, 152, 160, 165, 184, 201, 218, 239, 259, 303, 306, 309, 314, 338, 349, 353, 362, 411, 417, 423, 429, 435, 445, 455, 457, 460, 464, 484, 490, 496, 501, 512, 520, 534, 539, 559, 565, 610, 628, 634, 652, 657, 664, 666, 674], "ζ = 1/2": [50, 56, 68, 74, 81, 84, 92, 98, 106, 109, 117, 124, 136, 138, 145, 148, 156, 162, 169, 192, 199, 212, 248, 263, 304, 306, 313, 318, 345, 353, 357, 362, 409, 414, 422, 432, 435, 445, 454, 460, 461, 464, 484, 488, 497, 499, 521, 525, 533, 536, 559, 563, 622, 629, 636, 643, 654, 661, 666, 668]}, "(0, 0, ζ)": {"ζ = 0": [0, 0, 0, 68, 76, 82, 90, 98, 98, 102, 107, 114, 122, 130, 144, 146, 150, 165, 166, 177, 198, 223, 231, 255, 302, 304, 308, 309, 329, 341, 350, 368, 413, 419, 423, 427, 436, 444, 452, 455, 460, 465, 484, 492, 497, 501, 506, 513, 535, 546, 560, 577, 590, 597, 635, 662, 665, 671, 674, 683], "ζ = 1/4*": [22, 24, 47, 60, 70, 80, 90, 98, 100, 105, 109, 119, 122, 129, 135, 143, 147, 148, 167, 195, 199, 223, 232, 253, 302, 305, 308, 309, 329, 341, 352, 365, 413, 419, 423, 427, 436, 444, 452, 455, 459, 465, 484, 491, 498, 502, 504, 513, 536, 545, 561, 573, 590, 597, 640, 659, 665, 670, 677, 684], "ζ = 1/2": [37, 46, 47, 51, 78, 88, 91, 97, 99, 105, 108, 116, 118, 122, 131, 139, 145, 148, 167, 198, 207, 223, 234, 251, 302, 306, 308, 309, 329, 341, 355, 362, 413, 420, 422, 426, 436, 444, 452, 455, 459, 465, 485, 491, 500, 502, 503, 512, 539, 544, 564, 569, 590, 596, 648, 654, 666, 669, 680, 684]}}, "density_of_states": {"bin_width_cm-1": 40, "percent_of_modes": [0, 6, 10, 10, 7, 4, 4, 4, 2, 5, 10, 9, 4, 6, 6, 6, 6, 0]}, "mean_frequency_cm-1": 347, "mean_frequency_by_element_cm-1": {"Ba": 108, "Sr": 115, "Co": 351, "O": 423}, "debye_temperature_of_the_mean_frequency_K": 665, "widest_gap_cm-1": 0, "zero_point_energy_meV_per_atom": 64.5, "vibrational_free_energy_meV_per_atom": {"50 K": 64, "100 K": 62, "200 K": 52, "298 K": 34, "600 K": -56, "1000 K": -232}, "vibrational_entropy_J_per_K_mol_atoms": {"50 K": 1.8, "100 K": 5.8, "200 K": 13.8, "298 K": 20.7, "600 K": 35.8, "1000 K": 48.0}, "isochoric_heat_capacity_J_per_K_mol_atoms": {"50 K": 3.7, "100 K": 8.3, "200 K": 15.3, "298 K": 19.2, "600 K": 23.2, "1000 K": 24.3}, "isochoric_specific_heat_at_298_K_J_per_g_K": 0.464, "mean_on_site_force_constant_N_per_m": {"Ba": 112, "Sr": 80, "Co": 545, "O": 193}, "rms_displacement_along_one_axis_at_298_K_Å": null, "rms_displacement_along_one_axis_at_0_K_Å": null, "rms_displacement_by_axis_at_298_K_Å": null}, "ground_state": {"method": "r²SCAN+U", "program": "dft", "energy_above_hull_meV_per_atom": 8, "magnetic_order": "ferrimagnetic"}, "notes_on_the_results": {"notes": ["No mode is imaginary at the wavevectors that were calculated. Between them the interpolation dips to 13i cm⁻¹ in a few modes, which is probably its own error.", "The optical frequencies at Γ are without the shift of the longitudinal modes, which takes none above the highest.", "The zone's boundary is listed only where a wave doubles the cell. The softest mode there has 37% of its kinetic energy on Sr, 34% on Co and 27% on O, and moves the atoms mostly along a.", "The spectrum has no gap wider than 6 cm⁻¹.", "The displacements are unsettled and may be far off, and the sums at 50 to 200 K are less sure than the rest, since they rest on the longest waves, which the interpolation makes too soft.", "Its d or f orbitals are ordered, and how its modes split depends on which of their states the search found.", "The remaining notes are on the crystal's structure and ground state.", "The crystal's relaxation moved far from the starting structure.", "The crystal's structure is within 0.1 Å of space group Pm.", "The crystal's relaxation began in space group Pmm2 with 20 atoms in the primitive cell, and didn't keep that symmetry.", "Its opposed Co moments are equal, as in an antiferromagnet, and it counts as ferrimagnetic only because no symmetry relates their sites.", "The pattern of the opposed spins is in doubt, since the order that was lowest in rougher runs seems to lack a change of structure by which the ground state gained."]}, "run_times": {"this_property": ["r²SCAN+U single point, 541 runs (spin-polarised): from 36 s (20 atoms, 128 k-points) to 7.0 min (40 atoms, 64 k-points) on 16 vCPUs, summing to 24 h.", "PBEsol+U single point, 4 runs (20 atoms, spin-polarised): from 21 s (24 k-points, light settings) to 54 s (50 k-points) on 4 vCPUs (AMD EPYC), summing to 2.5 min.", "PBEsol+U single point (20 atoms, 192 k-points, spin-polarised): 57 s on 16 vCPUs (AMD EPYC).", "PBEsol+U search for the lowest filling of the orbitals, 2 runs (20 atoms, 12 k-points, spin-polarised, light settings): 33 s to 1.8 min each on 4 vCPUs (AMD EPYC).", "PBEsol+U relaxation, 2 runs (20 atoms, spin-polarised): 54 s (150 k-points, 2 steps) and 1.9 min (72 k-points, 14 steps) on 16 vCPUs.", "PBEsol+U single point with band energies, 2 runs (20 atoms, 150 k-points, spin-polarised): 50 s (bands at 51 k-points) and 64 s (bands at 259 k-points) on 16 vCPUs (AMD EPYC).", "PBEsol+U DFPT permittivity and Born charges with their ground state (20 atoms, 96 k-points, 720-point k-mesh for the field's response in a reduced basis, spin-polarised): 15 min on 32 vCPUs (Intel Xeon).", "phonopy, phonon spectrum and thermal properties from given force constants (20 atoms): 10 s on 4 vCPUs (AMD EPYC).", "phonopy, phonon density of states from given force constants (20 atoms): 4 s on 4 vCPUs (AMD EPYC).", "phonopy, phonon dispersion from given force constants (20 atoms): 2 s on 4 vCPUs (AMD EPYC).", "Together these used 392 vCPU-hours."]}}